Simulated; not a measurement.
{"formula": "Sr5PdAu2", "space_group": "I4/mcm", "property": "optical response and colour of a metal", "method": {"name": "r²SCAN", "program": "dft", "known_error": "In our tests on 21 metals, its reflectance near 633 nm missed the measured one by 4 percentage points in the median, but by 19 to 28 in copper, TiN and AuAl₂, and in an earlier test by 38 in VN."}, "notes": ["The spectrum is that of independent particles, without local fields or spin–orbit coupling. The free electrons' damping isn't calculated, but taken as 0.1 eV. The transitions between bands are smeared by 0.1 eV, and their lifetimes, which would smooth peaks and dips, are left out.", "A reflectance is a flat surface's at normal incidence, and the colour is that of its mirror reflection in daylight. They and ε are means over polarisations. The film is free-standing and has that mean ε, and the sunlight is AM1.5G. The sphere is far smaller than the wavelength, and a value for a range is a mean over photon energy. The dip is the lowest clear local minimum from 390 to 750 nm, and its place is only rough.", "r²SCAN puts the filled d bands of Au too high, so any transitions from them begin too low, in a true metal by some tenths of an eV.", "The lowest plasmon is taken as the first energy at which ε₁ rises through zero with an ε₂ under 2, or under 5 if that zero is sharp. The strongest peak of energy loss can lie far higher."], "structure": {"cell": {"a": 8.181, "c": 15.685}, "sites": [["Sr", "4c", 0, 0, 0], ["Sr", "16l", 0.1742, 0.6742, 0.1439], ["Pd", "4a", 0, 0, 0.25], ["Au", "8h", 0.3768, 0.8768, 0]], "relaxed_in": "r²SCAN", "starting_structure": "a calculated one from the Alexandria database"}, "values": {"unscreened_plasma_energy_of_free_electrons_eV": 2.29, "least_unscreened_plasma_energy_over_polarisations_eV": 2.15, "polarisation_of_plasmon_and_onset": "across c", "lowest_plasmon_eV": 4.72, "interband_onset_eV": null, "width_of_clear_window_above_plasmon_eV": 0.0, "reflectance_percent": {"450 nm": 43, "550 nm": 62, "633 nm": 66, "650 nm": 68}, "permittivity_at_633_nm": {"ε1": -8.3, "ε2": 8.7}, "dip_in_reflectance": {"wavelength_nm": 400, "reflectance_percent": 35}, "interband_ε2": {"0.5 eV": 49, "0.75 eV": 41, "1 eV": 40, "1.25 eV": 26, "1.5 eV": 21, "2 eV": 8.4, "3 eV": 4.5, "5 eV": 3.0}, "plasmonic_quality_−ε1/ε2_at_633_nm": 0.96, "colour_CIELAB": {"L*": 82, "a*": -2, "b*": 16, "C*": 16}, "sunlight_absorbed_by_an_opaque_piece_percent": 38, "daylight_through_a_10_nm_film_percent": 49, "width_of_hyperbolic_range_eV": 0.0, "absorption_of_a_small_sphere_in_water_um2_per_um3": {"400 to 700 nm": 42, "700 to 1350 nm": 5.5}, "mean_interband_ε2_from_800_to_2500_nm": 35}, "ground_state": {"method": "r²SCAN", "program": "dft", "energy_above_hull_meV_per_atom": 32, "magnetic_order": "none"}, "notes_on_the_results": {"notes": ["The free electrons' plasma energy is 2.29 eV (2.4 across c and 2.2 along c). The plasmon is given for light polarised across c, since no other principal axis has a lower one. That polarisation's ε₁ first rises through zero at 0.57 eV, but with an ε₂ of 49 that is too damped to count as a plasmon. The lowest zero that is sharp, or has little loss, is the plasmon at 4.72 eV. By axis, the lowest plasmons are: 4.72 eV (a zero at 0.57 eV is too damped) across c and 6.94 eV (a zero at 0.67 eV is too damped) along c.", "Up to 8 eV, the mean ε₂ of the transitions between bands has a local peak of 3.9 at 5.5 eV. For light polarised across c, the ε₂ of the transitions between bands is already over 1 at 0.3 eV, the lowest energy that is looked at, so no onset is given. It is over 1 at the plasmon, so no clear window, in which it would stay under 1, opens there.", "At 633 nm, depending on the polarisation, it reflects 64% across c and 70% along c, a contrast of 6 points.", "Between 0.5 and 5 eV, a small sphere of it in water absorbs with its most prominent peak at 3.92 eV, where its cross-section for each volume is 96 μm² per μm³ and ε is −2.3 + 3.4i for the polarisation that absorbs most. The sphere's plasmon needs ε₁ near −3.5 and a small ε₂.", "From 6.94 eV to 7.57 eV, ε₁ is negative for one polarisation and positive for another, and that is the widest of several such stretches. But to count as hyperbolic it has to be larger in size than ε₂ in both, and no such range is 0.05 eV wide. Within that stretch it comes nearest at 7.16 eV, where ε is −0.25 + 2.0i across c and 0.30 + 2.0i along c."]}, "run_times": {"this_property": ["r²SCAN single point with independent-particle optics (16 atoms, 147 k-points, 307 bands, k·p interpolation between the k-points): 4.0 min on 4 vCPUs (AMD EPYC)."]}}